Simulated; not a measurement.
{"formula": "SrZrO3", "space_group": "R-3c", "property": "elastic stiffness", "method": {"name": "r²SCAN, from the stresses under small strains with the atoms relaxed, at 0 K", "program": "dft", "known_error": "In our tests of r²SCAN on semiconductors and insulators without moments, the bulk modulus was typically 6% from the measured one (167 crystals), and the shear modulus 4%, mostly too high (57)."}, "notes": ["The remaining notes are on the crystal's structure and ground state.", "The gap in r²SCAN is typically 20 to 30% too narrow, by our tests."], "caution": "Some of these results are doubtful; see the notes after them.", "structure": {"cell": {"a": 5.837, "c": 14.178}, "sites": [["Sr", "6a", 0, 0, 0.25], ["Zr", "6b", 0, 0, 0], ["O", "18e", 0.4324, 0, 0.25]], "relaxed_in": "r²SCAN", "starting_structure": "a calculated one from the Open Quantum Materials Database"}, "values": {"bulk_modulus_GPa": null, "shear_modulus_GPa": null, "young_modulus_GPa": null, "poisson_ratio": null, "elastically_stable": null, "elastic_constants_GPa": null, "density_g_per_cm3": 5.4}, "measured": ["Measured on SrZrO3 (Pnma): density 5.45 g/cm³.", "Measured on SrZrO3 (Pnma): density 5.48 g/cm³."], "ground_state": {"method": "r²SCAN", "program": "dft", "energy_above_hull_meV_per_atom": 7, "magnetic_order": "none"}, "notes_on_the_results": {"notes": ["A strain of about 1% moves atoms by up to 0.28 Å, too far for the stresses to be taken as linear in it, so there are no reliable elastic constants. The crystal is very soft along that motion, or unstable. Atoms of the site O move furthest, one of them roughly along [21−1], under the strain ε₃ = +1%, ε₄ = +0.7%, ε₅ = −1.3% (x along a and y in the plane of a and b).", "A linear fit to the stresses all the same gives, in GPa, C₁₁ = 265, C₁₂ = 191, C₁₃ = 101, C₃₃ = 234, C₄₄ = 38.1, C₁₄ = 39.5 (atoms relaxed under strains of about 1%, x along a and y in the plane of a and b). By those the crystal would be mechanically unstable, but such a fit can't show that it is. These numbers may be far off, and don't count as results.", "The remaining notes are on the crystal's structure and ground state.", "The crystal lies 7 meV per atom above another structure of this formula, a measured one (COD 1528398) in space group Pnma."]}, "run_times": {"this_property": ["r²SCAN relaxation in a fixed cell for the elastic constants, 4 runs (10 atoms, 5×5×5 k-mesh): from 7 s to 12 s (both of those: 6 steps) on 16 vCPUs, summing to 39 s."]}}